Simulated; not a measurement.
{"formula": "ScZr9O20", "space_group": "P1", "property": "dielectric response", "method": {"name": "PBEsol perturbation theory, at 0 K", "program": "dft", "known_error": "In our tests of PBEsol on magnetic insulators, nearly all with a U, the electronic permittivity was typically 17% above the measured one (17 crystals, whose mean errors ran from 5 to 40%), and the static one typically 15% off, mostly too high, and at worst by about 43% (19, many measured at room temperature)."}, "notes": ["HSE06, or a U, can also open a gap in a crystal that is really a metal, and an insulator's response then doesn't apply to it.", "The remaining notes are on the crystal's structure and ground state.", "Without a U, r²SCAN can turn an insulating oxide or halide with moments into a metal.", "r²SCAN can give a metal moments that are too large, or that the real one lacks, and can choose the wrong order."], "caution": "Some of these results are doubtful; see the notes after them.", "structure": {"cell": {"a": 6.317, "b": 7.281, "c": 8.083, "alpha": 77.34, "beta": 75.37, "gamma": 72.56}, "sites": [["Sc", "1a", -0.0025, 0.0017, 0.0007], ["Zr", "1a", 0.0001, 0.4991, 0.9997], ["Zr", "1a", 0.198, 0.8005, 0.6092], ["Zr", "1a", 0.2003, 0.2989, 0.6042], ["Zr", "1a", 0.3889, 0.6061, 0.1983], ["Zr", "1a", 0.397, 0.0996, 0.1947], ["Zr", "1a", 0.6014, 0.8979, 0.8045], ["Zr", "1a", 0.6075, 0.3958, 0.8028], ["Zr", "1a", 0.7957, 0.1985, 0.3935], ["Zr", "1a", 0.7944, 0.7019, 0.3979], ["O", "1a", 0.0223, 0.6681, 0.1668], ["O", "1a", 0.0728, 0.2258, 0.1479], ["O", "1a", 0.1063, 0.076, 0.4662], ["O", "1a", 0.1841, 0.6225, 0.4424], ["O", "1a", 0.2178, 0.4818, 0.762], ["O", "1a", 0.291, 0.0171, 0.731], ["O", "1a", 0.319, 0.8822, 0.0592], ["O", "1a", 0.381, 0.4199, 0.0394], ["O", "1a", 0.4108, 0.2731, 0.362], ["O", "1a", 0.4753, 0.8244, 0.3409], ["O", "1a", 0.5203, 0.6747, 0.6605], ["O", "1a", 0.5821, 0.2282, 0.6352], ["O", "1a", 0.6117, 0.0879, 0.9556], ["O", "1a", 0.6794, 0.6187, 0.9413], ["O", "1a", 0.7057, 0.4814, 0.2653], ["O", "1a", 0.7774, 0.0161, 0.2392], ["O", "1a", 0.8126, 0.8778, 0.5622], ["O", "1a", 0.8867, 0.4246, 0.538], ["O", "1a", 0.9259, 0.279, 0.8583], ["O", "1a", 0.9764, 0.8208, 0.8432]], "relaxed_in": "r²SCAN", "starting_structure": "a calculated one from the Materials Project"}, "values": {"static_permittivity": null, "electronic_permittivity": null, "ionic_permittivity": null, "refractive_index": null, "principal_refractive_indices": null, "birefringence": null, "reflectance_below_the_gap": null, "electronic_polarisability_Å3_per_formula_unit": null, "static_permittivity_tensor": null, "electronic_permittivity_tensor": null, "born_charges_e": null, "infrared_active_frequencies_cm-1": null, "permittivity_that_each_adds": null, "other_optical_frequencies_cm-1": null, "highest_polar_longitudinal_frequency_cm-1": null}, "ground_state": {"method": "r²SCAN", "program": "dft", "energy_above_hull_meV_per_atom": 74, "magnetic_order": "ferromagnetic", "kind_of_order_is_decided_in_this_method": false}, "notes_on_the_results": {"notes": ["No permittivity is given. In r²SCAN the gap is under 0.3 eV, so the crystal was relaxed again in PBEsol. These results are for that crystal, and the structure that is given is the one from which it began. The new cell is 2.0% smaller. In PBEsol the crystal has no gap, so it screens a steady field completely.", "The crystal has no gap in r²SCAN, and a separate run found one of 0.11 eV in HSE06.", "The remaining notes are on the crystal's structure and ground state.", "The magnetic order is undecided, since the lowest states are too close to rank with confidence.", "The ground state's Fermi level lies about 0.2 eV below a gap of about 4.4 eV, with 1 hole between them for every 30 atoms. A functional without exact exchange, or a high symmetry, can spread out a carrier that the real crystal traps."]}, "run_times": {"this_property": ["PBEsol single point, 4 runs (30 atoms): from 24 s (36 k-points, spin-polarised) to 2.4 min (288 k-points, spin-polarised) on 16 vCPUs (Intel Xeon), summing to 5.7 min.", "PBEsol relaxation, 2 runs (30 atoms, 120 k-points, spin-polarised, 7 steps): 2.3 to 3.5 min each on 16 vCPUs (Intel Xeon).", "PBEsol single point with band energies (30 atoms, 140 k-points, bands at 357 k-points): 1.7 min on 16 vCPUs (Intel Xeon).", "Together these used 3.5 vCPU-hours."]}}